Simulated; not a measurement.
{"reaction": "[Ce(C₂O₄)(H₂O)₆]²⁺ + C₂O₄²⁻ ⇌ [Ce(C₂O₄)₂(H₂O)₅] + H₂O", "what": "Binding of C₂O₄²⁻, to give Ce(IV) with 2 × oxalate, at a net charge of 0", "ligand": {"name": "oxalate", "as_a_neutral_molecule": "C₂H₂O₄", "SMILES_without_its_movable_protons,_and_with_its_donors_numbered": "[O-:1]C(=[O:2])C([O-:3])=[O:4]"}, "about": "An equilibrium in water at 25 °C and infinite dilution, of the sort that decides what wet etches, cleans and polishes dissolve and keep in solution. A complex here has one central atom, and is given in its lowest form found, with whatever number of bound waters that has. Ions and ligands are crossed to fill series, so many of these species would really precipitate, polymerise or react further, or form too slowly to be seen, and none of that is considered.", "series": ["Binding of C₂O₄²⁻, to give M(IV) with 2 × oxalate, at a net charge of 0", "Binding of L, with a charge of −2, to give Ce(IV) with 2 × L, at a net charge of 0", "Binding of C₂O₄²⁻, to give Ce(IV) with n × oxalate, at a net charge of +4 − 2n"], "method": {"solvent": "There are two models of the water, both inside a continuum. The fuller one gives each solute 12 explicit outer waters, beyond any that are bound to its centre. The other has no outer waters. The continuum has no hydrogen bonds, and hydrates small or highly charged ions too weakly, so without outer waters a reaction that neutralises charge is often too favourable by many powers of ten.", "structures": "The learned potential OrbMol-v2, with a cheap continuum and corrections from DFT, searched the number of bound waters, the donors, the protons' places, the shape and the conformation. The lowest forms were then relaxed in B3LYP-D4 by PySCF, in C-PCM water with SMD's radii, with def2-SVP on H to F, def2-TZVP on heavier atoms (less the main groups' f functions), and diffuse functions on N, chalcogens and halogens. They were ranked by their free energy in ωB97M-V, the main method, less 8 kJ/mol for each bound water, which is our estimate of its gain from outer waters. The lowest was given outer waters, as were any close second and any likely form with one or two more bound waters, which may last only among outer ones. The lowest of those was then taken, by that method and the potential's vibrations, or by DFT's own where those were in doubt. It's used in every method. The model with no outer waters uses the form from which that cluster was begun, which needn't be its own lowest. Except under its clusters, a species is described below as it is with no outer waters.", "outer_waters": "The learned potential searched about 250 arrangements of the outer waters on that form, and B3LYP-D4 relaxed the whole of the likeliest cluster in which the solute keeps its protons and ligands. Its vibrations are from one-sided differences of DFT's forces, less the potential's estimate of their anharmonic error. A solute X has the chemical potential of X(H₂O)₁₂, less that of (H₂O)₁₂ at a twelfth of the liquid's concentration. One minimum so stands for the liquid's many arrangements. Bound waters may come off as it relaxes, which leaves more than 12 outer ones, and those further ones are subtracted at water's own chemical potential. The solute's conformation isn't searched again among the waters, so it may keep an inner hydrogen bond that they would really open. A free ligand, or an ion with only water's ligands, usually has the mean of two or three independent searches. Any CCSD(T) value with outer waters is ωB97M-V's, plus what CCSD(T) changes in the reaction without them, in which each proton is for this counted as H₃O⁺ less H₂O. There is none if a species has another form among the waters.", "free_energies": "All methods share the terms for nuclear motion: a rigid rotor with B3LYP-D4's unscaled harmonic vibrations, from differences of its forces, with Grimme's free-rotor entropy for modes under about 100 cm⁻¹. Small imaginary wavenumbers, which waters' nearly free turns often give, count as real. The terms include the spin's multiplicity and the symmetry number, which for a complex and its clusters is that of its donors on the nearest ideal polyhedron, halved if it's chiral and its ligand isn't. A linear complex has the whole molecule's, if that is larger. Other forms, conformers and orbital degeneracy aren't counted. Solutes are at 1 mol/L, and water is the pure liquid.", "stand_ins": "So it searched again, with a closed-shell element standing in for the centre, for the forms and outer waters of [Ce(C₂O₄)(H₂O)₆]²⁺, and for the forms and outer waters of [Ce(C₂O₄)₂(H₂O)₅]. DFT relaxed both results with the real element, and the second was taken if it was clearly lower or a new form.", "energies": "Final energies are single points by PySCF, in the def2-TZVPD basis with density fitting, in SMD's continuum of water at 25 °C, with SMD18's radii for Br and I and at least 2 Å for each metal. Elements past Kr have def2's scalar-relativistic core potentials, and there is no other relativity, no spin–orbit coupling and no counterpoise correction. The second continuum is C-PCM, with 1.2 times the van der Waals radii (1.32 Å for H, and at least 2.4 Å for metals) and no surface tensions. The values in a vacuum are on the same structures. There most ions with two or more negative charges don't bind their last electrons, which only the basis holds in. Ce has def2-TZVP, with no diffuse functions.", "water": "With outer waters, a water molecule's chemical potential is the step from (H₂O)₁₂ to (H₂O)₁₃, by the means of about 16 searches of each. Without them, it's that of one molecule in the continuum, at 55.34 mol/L.", "properties": "Charges, spins and Wiberg's bond orders are of ωB97M-V's orbitals in SMD, in intrinsic atomic orbitals that are built on the free atoms' Hartree–Fock orbitals. The frontier levels are that calculation's too, where the lowest empty one is often a diffuse state, and the dipole is about the centre of mass.", "tests": "Of 464 species that were searched again with twice the starts, 13 came out over 14 kJ/mol lower with outer waters, which is 2.5 powers of ten in a constant, and 13 as much higher. The largest fall was 25 kJ/mol. Of 925 searches of outer waters on ions that had several, 1 ended over 25 kJ/mol above their middle one, or the lower of two. Such a stray is left out, but wouldn't be noticed in a complex with a ligand, which nearly always has only one. In 189 reactions with no outer waters, ωB97M-V/def2-QZVPPD was 2.9 kJ/mol from the main method on average (4.2% of their free energies' mean size). In 189 reactions with no outer waters, ωB97M-V by Psi4 was 0.9 kJ/mol from the main method on average (1.3% of their free energies' mean size).", "runs": "The runs below include those on rival forms, whose warnings needn't apply to the forms that are used."}, "results": [{"model": "with 12 outer waters", "equation": "[Ce(C₂O₄)(H₂O)₆]²⁺ + C₂O₄²⁻ ⇌ [Ce(C₂O₄)₂(H₂O)₅] + H₂O", "known_error": "Against 553 binding constants that were measured, or follow from measured constants, ωB97M-V's values with 12 outer waters were 2.5 powers of ten off on average (50% of their mean size), with a mean error of +1.8. The other methods' average misses were: PBE0-D3(BJ) 3.3, r²SCAN-D4 2.9, CCSD(T) 2.5 (on 131). Between like-charged cases that differ only in the ion or the ligand, the 2741 changes were off by 67% of their measured mean size, and 92% of the 1754 of a power of ten or more had the right sign. Within one oxidation state, the 2708 changes were off by 67% of their measured mean size, and 92% of the 1736 of a power of ten or more had the right sign. The check of ωB97M-V, whose marks were 2 powers of ten, 50% and 85%, was missed. For the 172 with a ligand that we class, like this one, as binding by two donors, the mean error was +2.3, with a standard deviation of 1.8. For the 77 with this case's charges, the mean error was +2.1, with a standard deviation of 2.1. For the 9 with this ligand, the mean error was +1.9, with a standard deviation of 1.5. Too few have this ion to give an error for those.", "scatter": "Independent searches of one solute's outer waters scatter by about 6 kJ/mol, which here is a standard deviation of about 1.5 in the value.", "log₁₀ K of binding": {"ωB97M-V": 8.3, "PBE0-D3(BJ)": 7.5, "r²SCAN-D4": 9.1}, "agreement": "The 3 methods agree in sign, and span 1.6, or 19% of ωB97M-V's value. They share the structures and the model of the water, whose errors aren't in that spread."}, {"model": "with no outer waters", "equation": "[Ce(C₂O₄)(H₂O)₆]²⁺ + C₂O₄²⁻ ⇌ [Ce(C₂O₄)₂(H₂O)₅] + H₂O", "known_error": "Against 553 binding constants that were measured, or follow from measured constants, ωB97M-V's values with no outer waters were 9.3 powers of ten off on average (185% of their mean size), with a mean error of +9.3. The other methods' average misses were: PBE0-D3(BJ) 10.0, r²SCAN-D4 10.1, LC-ωPBE-D3(BJ) 10.4, CCSD(T) 9.1 (on 188). Between like-charged cases that differ only in the ion or the ligand, the 2741 changes were off by 121% of their measured mean size, and 93% of the 1754 of a power of ten or more had the right sign. Within one oxidation state, the 2708 changes were off by 120% of their measured mean size, and 93% of the 1736 of a power of ten or more had the right sign. The check of ωB97M-V, whose marks were 2 powers of ten, 50% and 85%, was missed. For the 172 with a ligand that we class, like this one, as binding by two donors, the mean error was +9.8, with a standard deviation of 4.6. For the 77 with this case's charges, the mean error was +10.2, with a standard deviation of 3.4. For the 9 with this ligand, the mean error was +8.8, with a standard deviation of 1.9. Too few have this ion to give an error for those.", "log₁₀ K of binding": {"ωB97M-V": 19.7, "PBE0-D3(BJ)": 18.6, "r²SCAN-D4": 20.6, "LC-ωPBE-D3(BJ)": 18.4}, "agreement": "The 4 methods agree in sign, and span 2.2, or 11% of ωB97M-V's value. They share the structures and the model of the water, whose errors aren't in that spread.", "in_another_continuum": {"ωB97M-V in C-PCM": 34.7}}], "free_energy's_parts_kJ_per_mol": {"ωB97M-V energy in a vacuum": -1796.3, "ωB97M-V SMD solvation": 1656.0, "B3LYP-D4 nuclear motion, with spin and symmetry": 28.0, "total with no outer waters": -112.3, "ωB97M-V change to the model with outer waters": 64.9, "total with 12 outer waters": -47.5}, "species": [{"species": "[Ce(C₂O₄)(H₂O)₆]²⁺", "spin": "singlet", "coordination_number": 8, "shape": "square antiprismatic", "bonds_to_the_centre": [{"donor": "carboxyl O of C₂O₄", "B3LYP-D4_lengths_Å": [2.251, 2.256], "ωB97M-V_bond_orders": [0.78, 0.77]}, {"donor": "H₂O", "B3LYP-D4_lengths_Å": [2.447, 2.459, 2.476, 2.477, 2.477, 2.48], "ωB97M-V_bond_orders": [0.43, 0.42, 0.4, 0.41, 0.4, 0.4]}], "ωB97M-V_charges_e": {"Ce": 1.55, "C₂O₄": -1.0, "H₂O, on average": 0.24}, "most_positive_proton": {"on": "O", "ωB97M-V_charge_e": 0.443, "B3LYP-D4_bond_length_Å": 0.972}, "ωB97M-V_levels_eV": {"highest filled": -10.382, "lowest empty": -2.816}, "ωB97M-V_dipole_D": 31.68, "ωB97M-V_SMD_solvation_energy_kJ_per_mol": -1177.1, "B3LYP-D4_zero_point_energy_kJ_per_mol": 445.2, "symmetry_number": 1, "searched": {"relaxations by the learned potential": 880, "constitutions ranked by DFT": 118, "forms that DFT began to relax": 26}, "other_forms": [{"form": "[Ce(C₂HO₄)(OH)(H₂O)₆]²⁺", "spin": "singlet", "shape": "dodecahedral", "donors": {"carboxyl O of C₂HO₄": 1, "H₂O": 6, "OH": 1}, "the_ligands'_movable_protons_are_on": {"carboxyl O": 1}, "free_energy_above_it_with_no_outer_waters_kJ_per_mol": {"ωB97M-V": 13.5, "PBE0-D3(BJ)": 18.1, "r²SCAN-D4": 22.2, "LC-ωPBE-D3(BJ)": 14.1}}, {"form": "[Ce(C₂HO₄)(OH)(H₂O)₆]²⁺", "spin": "singlet", "shape": "tricapped trigonal prismatic", "donors": {"carboxyl O of C₂HO₄": 2, "H₂O": 6, "OH": 1}, "the_ligands'_movable_protons_are_on": {"carboxyl O": 1}, "free_energy_above_it_with_no_outer_waters_kJ_per_mol": {"ωB97M-V": 16.7, "PBE0-D3(BJ)": 28.0, "r²SCAN-D4": 25.1, "LC-ωPBE-D3(BJ)": 21.1}}], "forms_compared_with_outer_waters": {"about": "Each is from its own search, and as DFT left it. Their free energies are by ωB97M-V and the learned potential's vibrations, and are unsure by about 10 kJ/mol. ", "forms": [{"form": "[Ce(C₂O₄)(H₂O)₆]²⁺", "spin": "singlet", "shape": "square antiprismatic", "donors": {"carboxyl O of C₂O₄": 2, "H₂O": 6}, "free_energy_kJ_per_mol": 0}, {"form": "[Ce(C₂HO₄)(OH)(H₂O)₆]²⁺", "spin": "singlet", "shape": "dodecahedral", "donors": {"carboxyl O of C₂HO₄": 1, "H₂O": 6, "OH": 1}, "the_ligands'_movable_protons_are_on": {"carboxyl O": 1}, "free_energy_kJ_per_mol": 41}]}, "its_clusters_with_outer_waters": [{"hydrogen_bonds_given_to_the_outer_waters": 11, "hydrogen_bonds_taken_from_them": 4, "ωB97M-V_charge_on_them_e": 0.66, "B3LYP-D4_bonds_to_the_centre_Å": {"carboxyl O of C₂O₄": [2.31, 2.329], "H₂O": [2.379, 2.412, 2.416, 2.445, 2.457, 2.507]}, "ωB97M-V_chemical_potential_less_that_with_no_outer_waters_kJ_per_mol": -48.4}]}, {"species": "C₂O₄²⁻", "spin": "singlet", "ωB97M-V_most_negative_donor's_charge_e": -0.78, "ωB97M-V_levels_eV": {"highest filled": -8.676, "lowest empty": 1.176}, "ωB97M-V_dipole_D": 0.0, "ωB97M-V_SMD_solvation_energy_kJ_per_mol": -932.7, "B3LYP-D4_zero_point_energy_kJ_per_mol": 61.3, "symmetry_number": 4, "searched": {"relaxations by the learned potential": 176, "constitutions ranked by DFT": 1, "forms that DFT began to relax": 2}, "its_clusters_with_outer_waters": [{"hydrogen_bonds_given_to_the_outer_waters": 0, "hydrogen_bonds_taken_from_them": 8, "ωB97M-V_charge_on_them_e": -0.58, "ωB97M-V_chemical_potential_less_that_with_no_outer_waters_kJ_per_mol": -24.8}, {"hydrogen_bonds_given_to_the_outer_waters": 0, "hydrogen_bonds_taken_from_them": 8, "ωB97M-V_charge_on_them_e": -0.53, "ωB97M-V_chemical_potential_less_that_with_no_outer_waters_kJ_per_mol": -19.6}, {"hydrogen_bonds_given_to_the_outer_waters": 0, "hydrogen_bonds_taken_from_them": 8, "ωB97M-V_charge_on_them_e": -0.59, "ωB97M-V_chemical_potential_less_that_with_no_outer_waters_kJ_per_mol": -25.5}]}, {"species": "[Ce(C₂O₄)₂(H₂O)₅]", "spin": "singlet", "coordination_number": 9, "shape": "capped square antiprismatic", "bonds_to_the_centre": [{"donor": "carboxyl O of C₂O₄", "B3LYP-D4_lengths_Å": [2.314, 2.316, 2.332, 2.338], "ωB97M-V_bond_orders": [0.65, 0.64, 0.63, 0.6]}, {"donor": "H₂O", "B3LYP-D4_lengths_Å": [2.531, 2.544, 2.553, 2.571, 2.575], "ωB97M-V_bond_orders": [0.35, 0.34, 0.33, 0.33, 0.32]}], "ωB97M-V_charges_e": {"Ce": 1.39, "C₂O₄, on average": -1.18, "H₂O, on average": 0.19}, "most_positive_proton": {"on": "O", "ωB97M-V_charge_e": 0.433, "B3LYP-D4_bond_length_Å": 0.971}, "ωB97M-V_levels_eV": {"highest filled": -10.02, "lowest empty": -2.213}, "ωB97M-V_dipole_D": 30.0, "ωB97M-V_SMD_solvation_energy_kJ_per_mol": -423.1, "B3LYP-D4_zero_point_energy_kJ_per_mol": 452.6, "symmetry_number": 0.5, "searched": {"relaxations by the learned potential": 616, "constitutions ranked by DFT": 64, "forms that DFT began to relax": 18}, "other_forms": [{"form": "[Ce(C₂O₄)₂(H₂O)₄]", "spin": "singlet", "shape": "square antiprismatic", "donors": {"carboxyl O of C₂O₄": 4, "H₂O": 4}, "free_energy_above_it_with_no_outer_waters_kJ_per_mol": {"ωB97M-V": -3.7, "PBE0-D3(BJ)": -11.0, "r²SCAN-D4": -2.4, "LC-ωPBE-D3(BJ)": -11.8}}, {"form": "[Ce(C₂O₄)₂(H₂O)₃]", "spin": "singlet", "shape": "capped trigonal prismatic", "donors": {"carboxyl O of C₂O₄": 4, "H₂O": 3}, "free_energy_above_it_with_no_outer_waters_kJ_per_mol": {"ωB97M-V": 2.9, "PBE0-D3(BJ)": -11.5, "r²SCAN-D4": 3.5, "LC-ωPBE-D3(BJ)": -13.0}}], "B3LYP-D4_harmonic_wavenumbers_cm⁻¹": "21 49 49 55 61 68 91 93 104 109 109 119 132 137 140 145 151 160 169 173 183 191 199 205 208 213 215 241 244 248 258 332 338 362 367 383 392 409 487 490 492 505 506 510 512 534 549 578 579 761 764 855 856 887 894 1279 1284 1385 1397 1546 1556 1566 1568 1573 1680 1683 1690 1707 3742 3743 3747 3748 3749 3823 3824 3827 3831 3832", "B3LYP-D4_atoms_Å": "Ce 0.000 0.000 0.000; O 0.359 -0.493 -2.234; C 0.945 0.301 -3.061; O 1.177 0.069 -4.243; C 1.360 1.659 -2.410; O 1.067 1.726 -1.162; O 1.910 2.532 -3.076; O -1.654 -0.060 1.643; C -2.651 0.754 1.668; O -3.554 0.766 2.498; C -2.626 1.784 0.493; O -1.608 1.640 -0.282; O -3.516 2.620 0.371; O 0.818 -0.953 2.248; O 0.785 1.798 1.599; O 0.541 -2.489 -0.178; O 2.536 -0.417 0.078; O -2.032 -1.181 -0.974; H 1.470 -1.671 2.209; H 0.075 -1.295 2.771; H 1.392 2.432 1.182; H 1.273 1.410 2.344; H 0.312 -2.862 -1.045; H 0.073 -3.039 0.473; H 2.724 -1.359 -0.064; H 3.051 0.056 -0.594; H -1.802 -1.837 -1.651; H -2.555 -1.661 -0.312", "forms_compared_with_outer_waters": {"about": "Each is from its own search, and as DFT left it. Their free energies are by ωB97M-V and B3LYP-D4's vibrations, since the learned potential's were in doubt here.", "forms": [{"form": "[Ce(C₂O₄)₂(H₂O)₅]", "spin": "singlet", "shape": "capped square antiprismatic", "donors": {"carboxyl O of C₂O₄": 4, "H₂O": 5}, "free_energy_kJ_per_mol": 0}, {"form": "[Ce(C₂O₄)₂(H₂O)₄]", "spin": "singlet", "shape": "square antiprismatic", "donors": {"carboxyl O of C₂O₄": 4, "H₂O": 4}, "free_energy_kJ_per_mol": 8}]}, "its_clusters_with_outer_waters": [{"hydrogen_bonds_given_to_the_outer_waters": 8, "hydrogen_bonds_taken_from_them": 6, "ωB97M-V_charge_on_them_e": 0.27, "B3LYP-D4_bonds_to_the_centre_Å": {"carboxyl O of C₂O₄": [2.325, 2.347, 2.361, 2.383], "H₂O": [2.475, 2.493, 2.522, 2.571, 2.602]}, "ωB97M-V_chemical_potential_less_that_with_no_outer_waters_kJ_per_mol": -15.9}], "the_first_cluster's_B3LYP-D4_atoms_Å": "Ce 0.000 0.000 0.000; O -0.024 -0.661 -2.267; C 0.325 0.103 -3.244; O 0.301 -0.195 -4.433; C 0.814 1.507 -2.779; O 0.868 1.633 -1.502; O 1.113 2.367 -3.605; O -1.559 0.281 1.701; C -2.603 1.012 1.598; O -3.475 1.150 2.460; C -2.700 1.761 0.234; O -1.719 1.500 -0.549; O -3.645 2.511 -0.004; O 0.967 -0.774 2.197; O 0.683 1.995 1.296; O 0.451 -2.562 0.060; O 2.471 -0.270 -0.192; O -2.142 -1.356 -0.426; H 1.659 -1.444 2.098; H 0.324 -1.141 2.861; H 1.668 2.051 1.377; H 0.341 2.053 2.228; H 0.220 -2.974 -0.813; H -0.221 -2.903 0.698; H 2.830 -1.172 0.015; H 2.950 0.064 -0.998; H -2.058 -1.894 -1.228; H -2.186 -2.003 0.318; O 3.394 1.823 1.366; H 3.264 0.939 0.955; H 3.852 1.678 2.207; O 3.861 0.835 -2.228; H 4.807 0.639 -2.148; H 3.765 1.764 -1.928; O -0.848 -1.738 3.951; H -0.530 -2.251 4.709; H -1.311 -0.937 4.327; O -0.246 -3.379 -2.433; H -0.187 -2.416 -2.626; H 0.454 -3.793 -2.959; O -0.262 2.409 3.805; H -0.790 3.215 3.553; H 0.449 2.734 4.378; O 3.142 -2.827 0.370; H 2.164 -2.954 0.362; H 3.418 -2.994 1.285; O -2.045 0.518 4.815; H -1.364 1.191 4.582; H -2.709 0.642 4.101; O -0.434 4.418 0.417; H -0.038 3.539 0.601; H 0.340 4.984 0.193; O 3.026 3.301 -0.975; H 2.177 2.822 -1.119; H 3.324 2.964 -0.105; O -1.684 4.493 2.836; H -1.235 4.592 1.956; H -1.563 5.344 3.284; O -1.692 -3.054 1.702; H -1.492 -2.626 2.571; H -2.090 -3.913 1.904; O 1.888 5.756 -0.366; H 2.375 4.925 -0.589; H 2.393 6.155 0.358"}], "run_times": ["a search by a learned potential (OrbMol-v2, with a cheap continuum), with single points by B3LYP-D4 in C-PCM water in PySCF (34 atoms): 796 s on 16 vCPUs (Intel Xeon).", "relaxation of the likeliest forms by B3LYP-D4 in C-PCM water, in PySCF, 6 runs (28 to 34 atoms): 1,671 to 4,098 s each on 16 vCPUs (AMD EPYC, Intel Xeon).", "a search by a learned potential (OrbMol-v2, with a cheap continuum), with single points and forces by B3LYP-D4 in C-PCM water in PySCF, 3 runs (28 to 34 atoms): 1,137 to 1,573 s each on 16 vCPUs (AMD EPYC, Intel Xeon).", "a search by a learned potential (OrbMol-v2, with a cheap continuum and a closed-shell stand-in for the centre), with single points and forces by B3LYP-D4 in C-PCM water in PySCF, 2 runs (31 to 34 atoms): 1,756 to 2,784 s each on 16 vCPUs (AMD EPYC, Intel Xeon).", "a search by a learned potential (OrbMol-v2, with a cheap continuum), with single points by B3LYP-D4 in C-PCM water in PySCF, 2 runs (3 to 6 atoms): 18 to 52 s each on 8 vCPUs (AMD EPYC).", "relaxation of the likeliest forms by B3LYP-D4 in C-PCM water, in PySCF, 2 runs (3 to 6 atoms): 17 to 27 s each on 4 vCPUs (AMD EPYC).", "vibrations by B3LYP-D4 in C-PCM water, in PySCF, 2 runs (3 to 6 atoms): 5 to 36 s each on 4 vCPUs (AMD EPYC).", "def2-TZVPD single points in PySCF, in four functionals in SMD water, and in ωB97M-V also in C-PCM and a vacuum, 2 runs (3 to 6 atoms): 11 to 90 s each on 4 vCPUs (AMD EPYC).", "def2-TZVPD single points in PySCF, in four functionals in SMD water, and in ωB97M-V also in C-PCM and a vacuum, 13 runs (22 to 34 atoms): 725 to 2,146 s each on 8 vCPUs (AMD EPYC, Intel Xeon).", "vibrations by B3LYP-D4 in C-PCM water, in PySCF, 4 runs (25 to 28 atoms): 1,045 to 2,671 s each on 32 vCPUs (AMD EPYC, Intel Xeon).", "vibrations by B3LYP-D4 in C-PCM water, in PySCF, 2 runs (22 to 25 atoms): 1,077 to 1,875 s each on 16 vCPUs (AMD EPYC).", "a search for forms with more bound waters by a learned potential (OrbMol-v2, with a cheap continuum), with single points by B3LYP-D4 in C-PCM water in PySCF (31 atoms): 204 s on 8 vCPUs (AMD EPYC).", "a search of outer waters by a learned potential (OrbMol-v2, with a cheap continuum), 7 runs (42 to 64 atoms): 415 to 2,336 s each on 32 vCPUs (AMD EPYC, Intel Xeon).", "relaxation with outer waters by B3LYP-D4 in C-PCM water, in PySCF, 8 runs (61 to 64 atoms): 1,746 to 3,962 s each on 32 vCPUs (AMD EPYC, Intel Xeon).", "a search of outer waters by a learned potential (OrbMol-v2, with a cheap continuum), with a closed-shell stand-in for the centre, 4 runs (61 to 64 atoms): 1,142 to 3,174 s each on 32 vCPUs (AMD EPYC, Intel Xeon).", "def2-TZVPD single points in PySCF, in three functionals in SMD water, 2 runs (61 to 64 atoms): 2,090 to 2,094 s each on 32 vCPUs (AMD EPYC, Intel Xeon).", "vibrations with outer waters by B3LYP-D4 in C-PCM water, in PySCF, 17 runs (42 to 64 atoms): 1,340 to 9,224 s each on 32 vCPUs (AMD EPYC, Intel Xeon).", "relaxation with outer waters by B3LYP-D4 in C-PCM water, in PySCF, 3 runs (42 atoms): 591 to 2,362 s each on 16 vCPUs (AMD EPYC, Intel Xeon).", "def2-TZVPD single points in PySCF, in three functionals in SMD water, 3 runs (42 atoms): 539 to 714 s each on 16 vCPUs (AMD EPYC).", "def2-TZVPD single points in PySCF, in four functionals in SMD water, and in ωB97M-V also in C-PCM and a vacuum, 3 runs (28 to 31 atoms): 744 to 1,588 s each on 16 vCPUs (AMD EPYC, Intel Xeon).", "def2-TZVPD single points in PySCF, in three functionals in SMD water, 2 runs (61 to 64 atoms): 1,645 to 1,736 s each on 60 vCPUs (AMD EPYC)."]}